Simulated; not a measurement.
{"formula": "NaTlP2O6", "space_group": "C2/c", "property": "refractive index and optical absorption", "method": {"name": "r²SCAN by independent particles, moved to HSE06's gap, without excitons, local fields, phonons or spin–orbit coupling", "program": "dft", "known_error": "In our tests on 54 crystals with direct gaps over 1.2 eV, it missed the refractive index measured below the gap by 3% on average, while Abbe numbers were about a quarter too high, and absorption near the edge was often only half the measured."}, "notes": ["If p, d or f levels of Tl form a band edge, spin–orbit coupling mixes them, which can shrink the spread between polarisations.", "The onsets share the error of HSE06's gap. In our tests on 56 compounds of Tl, Pb or Bi, HSE06 without spin–orbit coupling missed the measured gap by 0.5 eV on average, and was usually too wide.", "Coordinates of k are in the reciprocal axes of the conventional cell.", "The remaining notes are on the crystal's structure and ground state.", "The gap in r²SCAN is typically 20 to 30% too narrow, by our tests.", "With spin–orbit coupling a gap in r²SCAN is usually too narrow, so it needn't be nearer the real one than the gap without."], "caution": "Some of these results are doubtful; see the notes after them.", "values": {"refractive_index_at_long_wavelengths": 1.7, "electronic_permittivity": 2.88, "refractive_index_at_589_nm": 1.72, "refractive_index_at_589_nm_by_polarisation": {"at 19° from c": 1.71, "along b": 1.72, "at 22° from a": 1.74}, "birefringence_at_long_wavelengths": 0.026, "birefringence_at_589_nm": 0.026, "abbe_number": 40, "onset_of_direct_absorption_at_1_per_μm_eV": 5.76, "onset_above_band_gap_eV": 0.38, "onset_of_direct_absorption_at_10_per_μm_eV": 5.8, "direct_absorption_at_589_nm_per_μm": 0, "efficiency_of_an_ideal_solar_cell_0.5_μm_thick_by_direct_absorption_percent": 0.0}, "structure": {"cell": {"a": 10.845, "b": 11.933, "c": 4.613, "beta": 92.45}, "sites": [["Na", "4e", 0, 0.1715, 0.25], ["Tl", "4e", 0, 0.6163, 0.25], ["P", "8f", 0.213, 0.0767, 0.7451], ["O", "8f", 0.1282, 0.1687, 0.6558], ["O", "8f", 0.1508, 0.4087, 0.2578], ["O", "8f", 0.1723, 0.0366, 0.0633]], "relaxed_in": "r²SCAN", "starting_structure": "a calculated one from the Alexandria database"}, "ground_state": {"method": "r²SCAN", "program": "dft", "energy_above_hull_meV_per_atom": 56, "magnetic_order": "none"}, "notes_on_the_results": {"notes": ["Every transition is moved up by 0.68 eV, which makes the least direct gap 5.76 eV, as in HSE06. The band gap in HSE06 is 5.37 eV, and without phonons nothing is absorbed between the two.", "The transition across r²SCAN's least direct gap, at a point near k = (0.84, 0, −0.44), is allowed: its Kane energy 2|p|²/m is 1.54 eV, as a mean over polarisations. Another strong transition lies only 0.09 eV higher, and isn't counted.", "Some polarisation reaches 1 per μm at 5.76 eV, and at 5.89 eV all of them do, a spread of 0.13 eV. The first polarisation lies nearly perpendicular to the ab plane and the last at 6° from a, 89° apart.", "Up to 13 eV, the mean ε₂, smoothed by 0.1 eV, has peaks of 2.2 at 6.1 eV, 3.1 at 7.7 eV, 2.3 at 9.3 eV and 2.9 at 11.3 eV.", "Spin–orbit coupling, which is left out, narrows the least direct gap by 0.29 eV, and may move the onsets by as much."]}, "run_times": {"this_property": ["HSE06 single point with band energies (20 atoms, 16 k-points, bands at 5 k-points): 28 s on 16 vCPUs (Intel Xeon).", "r²SCAN single point with independent-particle optics (20 atoms, 54 k-points, 131 bands, k·p interpolation between the k-points): 2.1 min on 4 vCPUs (Intel Xeon).", "r²SCAN single point with independent-particle optics (20 atoms, 54 k-points, 1 k-point for the optics, 40 empty bands): 30 s on 4 vCPUs (Intel Xeon).", "Together these used 18 vCPU-minutes."]}}